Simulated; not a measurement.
{"property": "XPS core-level shifts at a defect", "host": "crystalline InGaZnO₄, with Ga and Zn ordered in rows", "formula": "InGaZnO4", "space_group": "P2/m", "defect": "Mg on a site of Zn next to Sn on a site of Ga", "symbol": "Mg_Zn–Sn_Ga(+1)", "charge": 1, "series": ["Core-level shifts of Sn in crystalline InGaZnO₄, with Ga and Zn ordered in rows", "Core-level shifts of Mg in crystalline InGaZnO₄, with Ga and Zn ordered in rows", "Core-level shifts of the host's atoms around a guest on a site of Zn next to Sn on a site of Ga in crystalline InGaZnO₄, with Ga and Zn ordered in rows"], "method": "Every value is calculated by DFT, and not measured, in the plane-wave PAW program VASP 6.6.1. The cell has 168 sites, on a lattice from r²SCAN in our DFT code, with one mean-value k-point, a cutoff of 410 eV, a finer grid for the density than usual and the PAW files Ga_d_GW, In_d, Mg_GW, O, Sn_d and Zn. The start is the lowest state of this charge in an earlier search of many sites, shapes and spins, in r²SCAN and HSE06. Its relaxation is in the meta-GGA r²SCAN, as a closed shell. That state's bonds, charges and core levels are used to choose at most three atoms, within 5.5 Å of the defect. On that structure, r²SCAN, the screened hybrid HSE06 and the GGA PBEsol give each one's binding energy as the difference of two total energies (ΔSCF), without and with a whole core hole. Its electron leaves the cell, the valence electrons relax, and the atoms and the other core electrons are held. The hole has no spin, and there is no spin–orbit coupling. Such an energy holds a constant of the PAW file, so only its shift is given, from a reference in the same supercell. Our own code aligns each cell with the perfect one by its far atoms' core levels, and takes out the potential of a charged defect's images, as Kumagai and Oba's point charges (Phys. Rev. B 89, 195205) in the crystal's calculated static permittivity. Bader charges are from critic2, with the smooth valence density summed in the whole density's basins, so they can differ from all-electron ones. The warm-ups start from neutral atoms' density, which in a charged cell draws a harmless warning from VASP's mixer (BRMIX).", "definitions": "A positive shift is to a higher binding energy. It's that between two peaks of one sample, with one Fermi level, in the limit of few defects. A defect that moves the Fermi level also moves all the peaks together, which isn't counted. A charged defect's own potential is counted, with no screening by free carriers or by a nearby defect of the other sign. The initial-state part is from the Kohn–Sham core level in the ground state, and the screening part is the rest, which is negative where the electrons screen the hole better than at the reference. The final state is the one that an SCF with a closed shell reached, and there are no satellites, widths or intensities. Few atoms lie beside a dilute defect, so a shift doesn't show that its peak could be seen. A small v is a vacancy.", "lab_check": "This method missed its lab check, whose mark was a mean miss of 25%. On 36 shifts of a host's atom with one or two known bonds changed, r²SCAN's mean miss was 0.63 eV, or 56% of the measured shifts' mean size (59% in HSE06 and 52% in PBEsol). Of the 34 that were measured at 0.3 eV or more, it gave 33 the right sign and 1 almost no shift, but it gave the smaller shift of Si–H in silicon the wrong sign. All are lines of O, C, Si, Ge or As, so no metal's line was checked, and none was measured at a lone defect in a bulk crystal. They are of the same bond at a surface, at an interface or in a film, where its strain, screening and charge differ. Our shift was too large in 13 of the 14 where our defect was charged (mostly O–H), and too small in 15 of the 22 where it was neutral. On 6 shifts between two forms of a guest, mostly in heavily doped or implanted samples, r²SCAN's mean miss was 2.55 eV (89%), with every sign right. Most of that miss is from two shifts in SiO₂ between forms of opposite charge, which it made about 2.5 times too large.", "known_error": "In our tests in r²SCAN, a cell about twice as large moved 35 shifts at 16 charged defects by a mean 0.02 eV (1.5% of their mean size) and at most 0.08, and 12 shifts at 6 neutral ones by a mean 0.04 eV (6%) and at most 0.15, at a deep defect in silicon. A cutoff of 600 eV with harder PAW files for the light elements moved 20 shifts by a mean 0.01 eV (0.7%). Like atoms' core levels in the perfect cells differ by up to 0.04 eV, and mostly by under 0.01, so a shift of under 0.1 eV means little. Searching 61 defects again, with three times the random moves, found a lower state at 7 of their 183 stable charges (4%).", "notes": ["In our test on one pair of gas molecules, the frozen core of this PAW file for Mg made the Mg 2p shift 13% larger than all-electron ΔSCF's in PySCF."], "lines": [{"line": "Sn 3d", "atom": "Sn1", "which": "the defect's own Sn", "neighbours_in_r²SCAN": "5 O at 1.97 to 2.12 Å", "Bader_charge_in_r²SCAN_e": 2.44, "against": "the line of Sn_Ga(+1) in the same crystal", "shift_eV": {"r²SCAN": 0.01, "HSE06": 0.0, "PBEsol": 0.01}, "agreement_between_methods": "The three methods agree that it's within 0.1 eV of zero. They span 0.01 eV.", "parts_in_r²SCAN_eV": {"initial_state": -0.01, "screening": 0.02}, "alignment_and_images_included_in_r²SCAN_eV": 0.0, "reference_sites_in_r²SCAN": [{"neighbours": "5 O at 1.97 to 2.12 Å", "Bader_charge_e": 2.44}]}, {"line": "Mg 2p", "atom": "Mg2", "which": "the defect's own Mg", "neighbours_in_r²SCAN": "5 O at 1.94 to 2.22 Å", "Bader_charge_in_r²SCAN_e": 1.67, "against": "the line of Mg_Zn(0) in the same crystal", "shift_eV": {"r²SCAN": 0.32, "HSE06": 0.33, "PBEsol": 0.31}, "agreement_between_methods": "The three methods agree on the sign. They span 0.02 eV, or 6% of their mean size.", "parts_in_r²SCAN_eV": {"initial_state": 0.33, "screening": -0.01}, "alignment_and_images_included_in_r²SCAN_eV": 0.36, "reference_sites_in_r²SCAN": [{"neighbours": "5 O at 1.97 to 2.21 Å", "Bader_charge_e": 1.67}]}, {"line": "O 1s", "atom": "O6", "which": "the O whose bonds the defect changes most, or one of several such, which is on or near a site of its own, 2.0 Å from the nearest part of the defect", "neighbours_in_r²SCAN": "1 Ga at 1.91 Å, 1 Mg at 1.99 Å, 1 Sn at 1.99 Å and 1 Zn at 2.41 Å", "Bader_charge_in_r²SCAN_e": -1.35, "against": "the line of O on the same kind of site in the perfect crystal", "shift_eV": {"r²SCAN": 0.7, "HSE06": 0.73, "PBEsol": 0.61}, "shift_from_the_mean_line_of_all_its_sites_eV": {"r²SCAN": 0.96, "HSE06": 1.01, "PBEsol": 0.88}, "agreement_between_methods": "The three methods agree on the sign. They span 0.12 eV, or 18% of their mean size.", "parts_in_r²SCAN_eV": {"initial_state": 0.6, "screening": 0.1}, "alignment_and_images_included_in_r²SCAN_eV": 0.37, "reference_sites_in_r²SCAN": [{"share": 0.25, "neighbours": "2 Ga at 1.88 to 2.15 Å and 2 Zn at 1.97 to 1.98 Å", "Bader_charge_e": -1.3, "shift_from_the_mean_eV": 0.07}, {"is_this_atom's": true, "share": 0.25, "neighbours": "2 Ga at 1.89 to 1.90 Å and 2 Zn at 1.99 to 2.34 Å", "Bader_charge_e": -1.3, "shift_from_the_mean_eV": 0.27}, {"share": 0.25, "neighbours": "1 Zn at 1.98 Å and 3 In at 2.15 to 2.17 Å", "Bader_charge_e": -1.28, "shift_from_the_mean_eV": -0.24}, {"share": 0.25, "neighbours": "1 Ga at 1.94 Å and 3 In at 2.21 to 2.23 Å", "Bader_charge_e": -1.3, "shift_from_the_mean_eV": -0.1}]}], "structure_in_r²SCAN": {"shape": "One Sn lies on a 5-fold site of Ga, with 5 O at 1.97 to 2.12 Å. One Mg lies on a 5-fold site of Zn, with 5 O at 1.94 to 2.22 Å. Those two atoms are 3.39 Å apart.", "largest_force_eV_per_Å": 0.03, "triplet_above_the_closed_shell_at_this_structure_and_k_point_eV": 2.56, "nearest_and_most_shifted_atoms": {"columns": "atom, x, y and z (Å from the defect's middle), Bader charge (e), and initial-state shift (eV; Ga 2p, Mg 2p, O 1s, Sn 3d and Zn 2p) from its own site in the perfect crystal, or for one of the defect's own atoms from its reference", "rows": ["Sn1 -0.858 -1.464 0.016 +2.44 -0.01", "Mg2 0.858 1.464 -0.015 +1.67 +0.33", "O3 0.889 3.379 0.313 -1.38 -0.03", "O4 2.532 0.502 0.306 -1.38 +0.05", "O5 -2.551 -2.442 0.282 -1.29 +0.75", "O6 -0.874 0.516 0.192 -1.35 +0.60", "O7 0.851 -2.465 0.207 -1.29 +0.78", "O8 0.797 1.397 -2.004 -1.35 +0.05", "O9 -0.839 -1.455 -1.994 -1.30 +0.77", "O10 -0.884 -1.477 2.138 -1.30 +1.01", "O11 0.892 1.456 2.200 -1.34 +0.40", "Ga12 0.864 3.352 2.474 +1.92 +0.27", "Ga13 2.513 0.489 2.482 +1.92 +0.31", "Ga14 -2.515 -2.419 2.524 +1.92 +0.52", "Zn15 -0.814 0.511 2.601 +1.32 +0.59", "Zn16 0.877 -2.412 2.595 +1.33 +0.53"]}, "references": {"Mg_Zn(0)": "One Mg lies on a 5-fold site of Zn, with 5 O at 1.97 to 2.21 Å.", "Sn_Ga(+1)": "One Sn lies on a 5-fold site of Ga, with 5 O at 1.97 to 2.12 Å."}, "primitive_cell_Å": ["6.6346 0.0248 0.0275", "-1.6479 2.8543 0.0000", "1.6985 0.9806 8.6074"], "supercell_matrix": [[-2, -3, 1], [0, 3, -1], [-1, -3, -1]], "nearest_image_Å": 13.2}, "run_times": ["r²SCAN relaxation in VASP, with core levels and a triplet's single point, 3 runs (168 atoms): 1,846 to 3,264 s each on 16 vCPUs (AMD EPYC).", "r²SCAN relaxation of the perfect cell in VASP, with core levels (168 atoms): 1,183 s on 16 vCPUs (AMD EPYC).", "r²SCAN single point in VASP, and its Bader charges in critic2, 4 runs (168 atoms): 728 to 1,367 s each on 16 vCPUs (AMD EPYC, Intel Xeon).", "r²SCAN single points without a core hole and with each, in VASP, from a semilocal warm-up, 4 runs (168 atoms): 1,573 to 6,058 s each on 16 vCPUs (AMD EPYC).", "HSE06 single point without a core hole, in VASP, from a semilocal warm-up, 4 runs (168 atoms): 2,584 to 3,777 s each on 16 vCPUs (AMD EPYC, Intel Xeon).", "HSE06 single point with a core hole, in VASP, from a semilocal warm-up, 9 runs (168 atoms): 2,597 to 4,539 s each on 16 vCPUs (AMD EPYC, Intel Xeon).", "PBEsol single points without a core hole and with each, in VASP, from a semilocal warm-up, 4 runs (168 atoms): 452 to 3,202 s each on 16 vCPUs (AMD EPYC).", "PBEsol single point without a core hole, in VASP, from a semilocal warm-up (168 atoms): 293 s on 16 vCPUs (AMD EPYC)."]}